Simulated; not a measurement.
{"material": "Pm-3m Ti₃AlC(100) on P6₃/mmc Er(0001)", "family": "joints between two conductors", "design": {"substrate": "Er", "film": "Ti3AlC", "fit": 1}, "method": "One abrupt interface between two stoichiometric slabs in vacuum, at 0 K, with the film strained to the substrate. Indices are on the axes of each space group's standard setting. Each crystal was relaxed beforehand in r²SCAN+rVV10 in VASP. The learned potential PET-MAD ranked its faces and endings, and with D3 chose the arrangement, and but for magnetic metals and some other magnets set the film's thinning and inner displacements and each slab's far face, which DFT holds as they are. r²SCAN+rVV10 in our DFT code (PAW, 480 eV, dipole correction) relaxed up to 6 Å on each side of the interface, and the same atoms of each slab alone, for up to three pairs of endings. The values are those of the pair with the highest work of separation less the cost of its two cuts, which is the potential's less what the bare slabs gain in DFT.", "check_against_measurements": {"summary": "The works were compared with published values for 30 pairs. The 6 pairs of solid elements, whose values rest on estimated surface energies, were 0.27 J/m² off (root mean square), but the 24 of a metal on a carbide, nitride or boride, mostly measured as liquid drops and then raised by 28% (the median by which the solid metals' calculated surface energies exceed their liquids' measured surface tensions), were 1.3 J/m² too high on average, and their differences hardly beat predicting none (1.15 against 1.26 J/m²). The work functions of 41 faces, nearly all of elements, were 0.31 eV off, and 0.11 eV too low on average. Works between other compounds, and the distance, are unchecked. About a fifth of the library was added after this comparison: most of its magnets, ordered alloys and semimetals, every crystal of over 24 atoms, and those with Pr, Nd or a noble gas.", "properties": {"work of separation": {"bar": "missed, with an error in a change of 1.18 J/m², against a bar of 0.45 and 1.44 for predicting no change", "least_change_taken_as_resolved": "1.45 J/m²"}, "contact potential": {"bar": "missed, with an error in a change of 0.41 eV, against a bar of 0.30 and 0.82 for predicting no change", "least_change_taken_as_resolved": "0.45 eV"}}}, "known_limit": "Where our DFT code holds a lanthanide's 4f shell in the core, it uses pslibrary's PAW files with an added f projector. That projector was set by agreement with VASP, so a repeat in VASP isn't wholly independent.", "warnings": ["The 4f electrons of Er are held in the core, as for a trivalent atom, by pslibrary's PAW files with an added f projector that was set by agreement with VASP.", "Nothing tests how far the two crystals would react in time, or whether this interface could be grown. Other faces, endings or oxygen contents can give very different values."], "substrate": {"formula": "Er", "space_group": "P6_3/mmc", "lattice_lengths_A": [3.568, 3.568, 5.516], "face": "(0001)", "cells_in_the_ending": 1, "outer_planes_before_relaxing": "Er, Er at 2.8 Å", "bare_work_function_eV": 3.39}, "film": {"formula": "Ti3AlC", "space_group": "Pm-3m", "lattice_lengths_A": [4.163, 4.163, 4.163], "face": "(100)", "cells_in_the_ending": 1, "outer_planes_before_relaxing": "Ti₂C, TiAl at 2.1 Å", "on_the_relaxed_bare_face": "each element's outermost atom lies at a depth of 0.0 Å for C, 0.3 Å for Ti and 2.2 Å for Al", "note": "The lattice lengths are the unstrained crystal's, and the bare levels the strained film's.", "bare_work_function_eV": 4.39}, "fit": "3 cells of Ti₃AlC(100) on 5 of Er(0001), with [011] along [1-100], in 55.1 Å² and 70 atoms; the film is strained by +5.0% and +1.0% in the plane and −1.5% along its normal", "values": {"work_of_separation_J_per_m2": 3.08, "shortest_distance_across_A": 2.34, "contact_potential_eV": 1.0}, "standard_errors": {}, "definitions": {"work_of_separation_J_per_m2": "The energy to part the interface into two relaxed slabs, with the film still strained.", "shortest_distance_across_A": "The shortest distance between an atom of the substrate and one of the film.", "contact_potential_eV": "The film's work function less the substrate's, on the bare faces that join."}, "search": ["the learned potential PET-MAD, with D3's dispersion, relaxed 32 placings of 2 pairs of endings, and has a work of separation of 2.96 J/m² for this one", "Er ends, before relaxing and in one cell of its face, in Er, Er at 2.8 Å", "Ti₃AlC ends, before relaxing and in one cell of its face, in Ti₂C, TiAl at 2.1 Å", "the potential has no spin, and was given Y in place of Er"], "other_endings": ["in the same DFT with Ti₃AlC ending in TiAl, Ti₂C at 2.1 Å, which ranks 0.40 J/m² behind: contact potential +0.14 eV and work of separation 2.68 J/m², with a bare work function of 3.53 eV for Ti₃AlC and Al–Er nearest across (its joined cell's furthest atom, of Ti, moved 0.19 Å)"], "bonding": "shortest distance across 2.34 Å (C–Er, the film's atom first); contacts within 1.17 times their covalent radii and 0.7 Å of both atoms' shortest: C–Er 5.4 per nm² at 2.34–2.47 Å, Ti–Er 21.8 per nm² at 3.07–3.77 Å", "structure": {"cell_A": [[0.0, 6.181, 0.0], [-8.921, -3.09, 0.0], [0.0, 0.0, 38.4]], "symbols": "Er Er Er Er Er Er Er Er Er Er Er Er Er Er Er Er Er Er Er Er Er Er Er Er Er Ti Al Ti Ti C Ti Al Ti Ti C Ti Al Ti Ti C Ti Al Ti Ti C Ti Al Ti Ti C Ti Al Ti Ti C Ti Al Ti Ti C Ti Al Ti Ti C Ti Al Ti Ti C", "substrate_atoms": 25, "positions_from_the_learned_potential_A": [[-5.35, 1.02, 7.12], [-7.14, 2.06, 9.9], [-5.35, 1.03, 12.79], [-7.13, 2.07, 15.72], [-5.14, 1.02, 18.69], [-1.78, 1.02, 7.12], [-3.57, 2.06, 9.9], [-1.78, 1.03, 12.79], [-3.55, 2.06, 15.67], [-1.64, 1.03, 18.56], [-3.57, 4.11, 7.12], [-5.35, -1.03, 9.9], [-3.57, 4.12, 12.79], [-5.36, -1.03, 15.66], [-3.69, 4.11, 18.55], [-7.14, -2.07, 7.12], [-8.92, -1.03, 9.9], [-7.14, -2.06, 12.79], [-8.9, -1.02, 15.66], [-7.12, -2.06, 18.73], [-8.92, 1.02, 7.12], [-1.78, 5.15, 9.9], [0.0, 4.12, 12.79], [-1.79, 5.15, 15.67], [-0.2, 4.11, 18.7], [-7.09, -2.1, 31.28], [-7.09, 0.99, 31.15], [-5.6, 2.54, 29.28], [-8.58, 2.53, 29.28], [-7.09, -2.1, 29.31], [-7.09, -2.1, 27.25], [-7.09, 0.99, 27.26], [-5.6, 2.54, 25.23], [-8.58, 2.53, 25.23], [-7.09, -2.1, 25.23], [-7.09, -2.1, 23.21], [-7.09, 0.99, 23.18], [-5.59, 2.57, 21.3], [-8.58, 2.56, 21.3], [-7.09, -2.1, 21.13], [-4.12, 0.99, 31.28], [-4.12, 4.08, 31.15], [-2.63, -0.55, 29.28], [-5.6, -0.56, 29.28], [-4.12, 0.99, 29.31], [-4.11, 0.99, 27.25], [-4.12, 4.08, 27.26], [-2.63, -0.55, 25.23], [-5.6, -0.55, 25.23], [-4.12, 0.99, 25.21], [-4.08, 0.99, 23.17], [-4.1, 4.09, 23.19], [-2.62, -0.55, 21.17], [-5.59, -0.59, 21.28], [-4.15, 0.99, 21.03], [-1.14, 4.08, 31.28], [-1.14, 0.99, 31.15], [-8.57, -0.55, 29.28], [-2.63, 2.53, 29.28], [-1.14, 4.08, 29.31], [-1.14, 4.08, 27.25], [-1.14, 0.99, 27.26], [-8.58, -0.55, 25.23], [-2.63, 2.53, 25.23], [-1.14, 4.08, 25.21], [-1.18, 4.08, 23.17], [-1.16, 1.0, 23.19], [-8.6, -0.59, 21.28], [-2.64, 2.54, 21.17], [-1.11, 4.08, 21.04]], "relaxed_positions_A": [[-5.35, 1.02, 7.12], [-7.14, 2.06, 9.9], [-5.35, 1.03, 12.79], [-7.13, 2.12, 15.61], [-5.13, 1.01, 18.49], [-1.78, 1.02, 7.12], [-3.57, 2.06, 9.9], [-1.78, 1.03, 12.79], [-3.54, 2.09, 15.55], [-1.67, 1.0, 18.33], [-3.57, 4.11, 7.12], [-5.35, -1.03, 9.9], [-3.57, 4.12, 12.79], [-5.37, -0.98, 15.56], [-3.65, 4.09, 18.33], [-7.14, -2.07, 7.12], [-8.92, -1.03, 9.9], [-7.14, -2.06, 12.79], [-8.89, -0.98, 15.56], [-7.12, -2.04, 18.52], [-8.92, 1.02, 7.12], [-1.78, 5.15, 9.9], [0.0, 4.12, 12.79], [-1.79, 5.18, 15.55], [-0.2, 4.1, 18.5], [-7.1, -2.11, 31.1], [-7.1, 0.98, 30.98], [-5.61, 2.52, 29.1], [-8.58, 2.52, 29.1], [-7.1, -2.12, 29.13], [-7.09, -2.11, 27.08], [-7.1, 0.98, 27.08], [-5.6, 2.52, 25.03], [-8.59, 2.52, 25.03], [-7.1, -2.11, 25.03], [-7.1, -2.11, 22.99], [-7.09, 0.97, 23.0], [-5.62, 2.53, 21.11], [-8.57, 2.53, 21.11], [-7.1, -2.11, 20.86], [-4.12, 0.98, 31.1], [-4.12, 4.07, 30.98], [-2.63, -0.57, 29.1], [-5.61, -0.57, 29.1], [-4.12, 0.98, 29.13], [-4.12, 0.98, 27.08], [-4.12, 4.07, 27.08], [-2.63, -0.57, 25.04], [-5.6, -0.57, 25.03], [-4.12, 0.98, 25.01], [-4.1, 0.97, 22.95], [-4.1, 4.07, 22.99], [-2.62, -0.56, 20.96], [-5.6, -0.59, 21.09], [-4.14, 0.98, 20.75], [-1.15, 4.07, 31.1], [-1.15, 0.98, 30.98], [-8.58, -0.57, 29.1], [-2.64, 2.52, 29.1], [-1.15, 4.07, 29.13], [-1.15, 4.07, 27.08], [-1.15, 0.98, 27.08], [-8.59, -0.57, 25.03], [-2.64, 2.52, 25.04], [-1.15, 4.07, 25.01], [-1.17, 4.07, 22.95], [-1.17, 0.98, 22.99], [-8.58, -0.59, 21.1], [-2.65, 2.53, 20.96], [-1.12, 4.07, 20.77]], "largest_force_eV_per_A": 0.031}, "run_times": ["structure search with the learned potential PET-MAD and D3 (70 atoms): 123 s on 16 vCPUs (AMD EPYC).", "r²SCAN+rVV10 relaxation of a slab in our DFT code, 5 runs (25 to 70 atoms): 74 to 236 s each on 16 vCPUs (AMD EPYC, Intel Xeon).", "r²SCAN+rVV10 single point of a slab in our DFT code, 5 runs (25 to 70 atoms): 31 to 213 s each on 16 vCPUs (AMD EPYC)."]}